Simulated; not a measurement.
{"formula": "FeCr2S4", "space_group": "Fd-3m", "property": "magnetic ground state among collinear orders", "method": {"name": "r²SCAN", "program": "dft", "known_error": "On insulators without a U in our tests, it told rightly whether a magnet has a net moment or is an antiferromagnet in 124 of 135, missed measured ordered moments by 0.4 μB on average, and gave an order to 9 of 22 that really have none. Its competing phases and elements may have used any of our builds. Put on one zero, their energies agreed within 0.13 meV per atom in nine of ten, but about one magnetic run in fifty ended in another state."}, "notes": ["The moments are spins alone, and a site's is that within a sphere whose radius is about 0.4 of its atom's shortest bond.", "r²SCAN's large moments can open a gap in a chalcogenide or pnictide of Fe, Co or Ni that is really a metal, as FeSe is, though a real gap may also be over twice as wide."], "caution": "Some of these results are doubtful; see the notes after them.", "structure": {"origin_choice": 2, "cell": {"a": 9.972}, "sites": [["Fe", "8a", 0.125, 0.125, 0.125], ["Cr", "16d", 0.5, 0.5, 0.5], ["S", "32e", 0.2589, 0.2589, 0.2589]], "relaxed_in": "r²SCAN", "starting_structure": "a measured one from the Crystallography Open Database"}, "values": {"magnetic_order": "ferrimagnetic", "kind_of_order_is_decided_in_this_method": true, "net_moment_μB_per_formula_unit": 2.0, "magnetisation_T": 0.19, "site_moments_μB": {"Fe": -3.26, "Cr": 2.71, "S": -0.1}, "list_of_orders": [{"order": "the ground state's order (spins opposed in none of the Cr–Cr pairs at 3.55 Å and all of the Cr–Fe pairs at 4.16 Å)", "energy_meV_per_magnetic_atom": -59}, {"order": "spins opposed in 1/3 of the Cr–Cr pairs at 3.55 Å and 7/12 of the Cr–Fe pairs at 4.16 Å", "energy_meV_per_magnetic_atom": -41}, {"order": "spins opposed in none of the Cr–Cr pairs at 3.55 Å and half of the Cr–Fe pairs at 4.16 Å", "energy_meV_per_magnetic_atom": -35}, {"order": "parallel spins", "energy_meV_per_magnetic_atom": 0}]}, "measured": ["The measured magnetic order is ferrimagnetic, with the Fe and Cr moments antiparallel, at 4 K, by neutron diffraction, on a powder (Bertinshaw et al., arXiv:1309.2140, 2013).", "The measured net moment is 1.88 μB per formula unit, at 4.2 K, by magnetometry, on a single crystal (Tsurkan et al., arXiv:cond-mat/0407026, 2004).", "The measured ordered moment of its Cr atoms is 2.64 μB, at 4 K, by neutron diffraction, on a powder (Bertinshaw et al., arXiv:1309.2140, 2013).", "Another published value of the ordered moment of its Cr atoms is 2.9 μB, at 4.2 K, by neutron diffraction, on a powder (quoted by Tsurkan et al., Physical Review B, 2010).", "The measured ordered moment of its Fe atoms is 3.69 μB, at 4 K, by neutron diffraction, on a powder (Bertinshaw et al., arXiv:1309.2140, 2013).", "Another published value of the ordered moment of its Fe atoms is 4.2 μB, at 4.2 K, by neutron diffraction, on a powder (quoted by Tsurkan et al., Physical Review B, 2010).", "A real order can be non-collinear, or repeat over a longer distance than any of the few arrangements that are calculated.", "A measured moment includes the orbital part, which a calculation without spin–orbit coupling leaves out.", "An ordered moment that is measured by neutrons includes the orbital part, and in an antiferromagnet is lowered by zero-point fluctuations of the spins, while a calculated one is the spin within a sphere.", "Measured: net moment 0.269 μB/atom (at 4.2 K, by magnetometry, on a single crystal).", "Measured: ordered moment 4.2 μB (powder, for Fe, neutron diffraction).", "Measured: ordered moment 3.69 μB (for Fe, 4 K, neutron powder diffraction).", "Measured: ordered moment 2.64 μB (cubic spinel, for Cr, 4 K, neutron powder diffraction).", "Measured: saturation moment per atom 0.2686 μB (normal spinel, single crystal, 4.2 K, SQUID magnetometry).", "Measured: saturation moment per atom 0.214 μB (spinel).", "Measured: saturation moment per atom 0.227 μB (spinel)."], "ground_state": {"method": "r²SCAN", "program": "dft", "energy_above_hull_meV_per_atom": null}, "notes_on_the_results": {"notes": ["By their coarse meshes of k-points, the list's energies can be several meV off.", "Spins are parallel out to 3.53 Å, and opposed in all of the Cr–Fe pairs at 4.13 Å and in none of the Fe–Fe pairs at 4.32 Å.", "This is the lowest state found from 13 collinear starts. The list's distances and energies, per Fe or Cr atom, are from rougher runs with fewer k-points, on the structure relaxed from parallel spins. With the two compared states relaxed and with the full k-points, this state lies 63 meV per Fe or Cr atom below parallel spins. The list leaves out further states, from −32 up.", "The d electrons can settle in several states here, and a plain start needn't reach the lowest. So after a first relaxation and search of the magnetic orders, the DFT code searched for it, on coarse settings and with no symmetry imposed. The r²SCAN structure and order were then found again, starting from that search's orbitals, which may have less symmetry than the structure that is given. A lower state may still exist, as in a larger cell. The starts and orders that this record tells of are the second search's. Each search of the orbitals was also tried with a negligible U, of 10⁻⁶ eV, which can change where it ends. The crystal isn't compared with competing phases, since their orbitals weren't searched in that way."]}}